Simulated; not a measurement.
{"formula": "RbCdCl3", "space_group": "Pnma", "property": "point defect", "of": {"defect": "S on Cl's site", "site": ["Cl", "4c", 0.4737, 0.25, 0.1012]}, "method": {"name": "DD-RSH-CAM supercell at one k-point, with the atoms held where r²SCAN+rVV10 left them after a search in PBEsol, and corrected for its size", "program": "VASP 6.6.1, with our DFT code for the band gap and the permittivities, and pydefect 0.10.1 for the correction", "known_error": "Four deep acceptors' levels were 0.4 to 1.2 eV deeper than measured."}, "notes": ["Charges from +3 to −1 were calculated, in a supercell of 60 atoms whose images lie 9.7 Å apart. There, at one mean-value k-point, away from Γ, VASP relaxed 20 defect structures with PBEsol, and then, with r²SCAN+rVV10, the best at each charge that the defect held. A relaxation stops, often at its first step in the second functional, once it is predicted to gain under 4 meV more in the first or 8 meV in the second, and that gain is counted. One that runs out of steps may have up to 50 meV left. The size correction (after Kumagai and Oba) uses a static permittivity of 5.5 to 7.6 by axis. Of three sites it is on the one that is lowest at a charge of −1, by 0.57 and 1.14 eV in PBEsol. Its other charges were started only there, and on another site its levels may differ.", "The remaining notes are on the crystal's structure and ground state.", "The gap of a halide in r²SCAN+rVV10 is typically 25 to 35% too narrow, by our tests."], "caution": "Some of these results are doubtful; see the notes after them.", "structure": {"cell": {"a": 8.882, "b": 4.017, "c": 14.893}, "sites": [["Rb", "4c", 0.0745, 0.25, 0.1736], ["Cd", "4c", 0.334, 0.25, 0.9434], ["Cl", "4c", 0.2125, 0.25, 0.7909], ["Cl", "4c", 0.331, 0.25, 0.5043], ["Cl", "4c", 0.4737, 0.25, 0.1012]], "relaxed_in": "r²SCAN+rVV10", "starting_structure": "a measured one from the Crystallography Open Database"}, "values": {"host_band_gap_eV": 7.05, "stable_charges": [3, 1, 0, -1], "further_charges_may_be_stable": true, "transition_levels": [{"charges": "+3/+1", "above_valence_band_eV": 1.94, "below_conduction_band_eV": 5.12}, {"charges": "+1/0", "above_valence_band_eV": 3.08, "below_conduction_band_eV": 3.97}, {"charges": "0/-1", "above_valence_band_eV": 3.22, "below_conduction_band_eV": 3.83}]}, "ground_state": {"method": "r²SCAN+rVV10", "program": "our DFT code", "energy_above_hull_meV_per_atom": 0, "magnetic_order": "none"}, "notes_on_the_results": {"notes": ["VASP then ran DD-RSH-CAM on five of the defect's structures and on the perfect cell, with the atoms held. Those are the states that were stable in r²SCAN or might become so, and the hybrid hasn't tested any other charge. The valence-band top is the perfect cell's highest level, moved by r²SCAN's step from its k-point to the true top, and the gap of 7.1 eV is DD-RSH-CAM's by our DFT code. DD-RSH-CAM's share of exact exchange falls from 100% at short range to 34% at long range, which is the inverse of the crystal's electronic permittivity, and is half way between at 0.4 Å.", "As the Fermi level rises through the gap, the defect's charge goes from +3 to +1, then 0, then −1. (+3/+1) lies 1.94 eV above the valence-band top and 5.12 eV below the conduction-band bottom. It takes more than one electron at once (negative U), and there the charge +2 lies 0.44 eV higher. (+1/0) lies 3.08 eV above the valence-band top and 3.97 eV below the conduction-band bottom. (0/−1) lies 3.22 eV above the valence-band top and 3.83 eV below the conduction-band bottom.", "Counting from the valence-band top, the study from r²SCAN+rVV10's energies, in HSE06's gap of 5.1 eV, has (+3/+1) at 0.67 eV; (+1/0) at 1.60 eV; (0/−1) at 1.99 eV. That puts (+3/+1) 4.45 eV, (+1/0) 3.52 eV and (0/−1) 3.13 eV below HSE06's conduction-band bottom.", "At a charge of −1, it has 3 Cd at 2.49 to 2.54 Å and 2 Rb at 3.40 to 3.57 Å, where Cl had 3 Cd at 2.66 to 2.72 Å and 2 Rb at 3.47 to 3.71 Å. At a charge of 0, with one unpaired electron and 78% of the atoms' spin on one S, it has 3 Cd at 2.57 to 2.64 Å and 1 Rb at 3.59 Å, where Cl had 3 Cd at 2.66 to 2.72 Å and 2 Rb at 3.47 to 3.71 Å (of which 1 Rb is now 3.93 Å away). At a charge of +1, it has 1 Cl at 2.07 Å, 2 Cd at 2.51 to 2.75 Å and 1 Rb at 3.42 Å, where Cl had 3 Cd at 2.66 to 2.72 Å and 2 Rb at 3.47 to 3.71 Å (of which 1 Rb is now 4.14 Å away and 1 Cd is now 4.14 Å away), and lies 1.1 Å off the site. At a charge of +3, it has 2 Cl at 2.03 Å and 1 Rb at 3.27 Å, where Cl had 3 Cd at 2.66 to 2.72 Å and 2 Rb at 3.47 to 3.71 Å (of which 1 Rb is now 3.96 Å away and 3 Cd are now 3.38 to 4.70 Å away), and lies 1.6 Å off the site, and 2 Cl atoms have moved 0.7 Å off their sites.", "At a charge of +3, DD-RSH-CAM leaves a force of 1.1 eV/Å, net of any in the perfect cell, on an atom, so that state might gain up to some tenths of an eV by relaxing.", "No charge more positive than +3 was calculated, though it may reach one, so a level may be missing. Only the nearest neighbours are listed, so longer bonds may be left out.", "The charge 0 is stable by only 0.07 eV, which is within this method's error, so it may not be stable at all. In the study in r²SCAN, the last hole at a charge of +3 is bound hardly more deeply, if at all, than one that traps itself in the perfect crystal, which gains 0.77 eV with its self-interaction avoided. So it may belong or pass to the host, and that charge may not be stable.", "The remaining notes are on the crystal's structure and ground state.", "Learned potentials relaxed some other structures of this formula and put them higher, and DFT didn't calculate them, so one may still be lower."]}, "run_times": {"this_property": ["Our DFT code, r²SCAN DFPT permittivity and Born charges with their ground state (20 atoms, 20 k-points, further k-points of its own for the field's response): 18 s on 16 vCPUs (AMD EPYC).", "Our DFT code, RPA@r²SCAN dielectric matrix at one q-point with its ground state (20 atoms, 2 k-points, 2,217 empty bands, 100 eV screening cutoff): 77 s on 16 vCPUs (AMD EPYC).", "Our DFT code, DD-RSH-CAM single point (20 atoms, 18 k-points): 2.0 min on 16 vCPUs (AMD EPYC).", "Our DFT code, DD-RSH-CAM's screened stand-in single point with band energies (20 atoms, 18 k-points, bands at 2 k-points): 3.2 min on 16 vCPUs (AMD EPYC).", "Our DFT code, r²SCAN single point, 2 runs (20 atoms): 18 s (20 k-points) and 30 s (84 k-points) on 4 vCPUs (AMD EPYC).", "Our DFT code, r²SCAN single point with band energies, 2 runs (20 atoms, 20 k-points): 10 s (bands at 22 k-points) and 18 s (bands at 61 k-points) on 16 vCPUs (AMD EPYC).", "Our DFT code, HSE06 single point with band energies (20 atoms, 18 k-points, bands at 2 k-points): 2.5 min on 16 vCPUs (AMD EPYC).", "Our DFT code, r²SCAN single point with band energies (20 atoms, 32 k-points, bands at 4 k-points): 23 s on 4 vCPUs (AMD EPYC).", "Our DFT code, r²SCAN DFPT Γ-point phonons, permittivity and Born charges with their ground state (20 atoms, 20 k-points, further k-points of its own for the field's response): 61 s on 16 vCPUs (AMD EPYC).", "pydefect, finite-size charge corrections, 25 runs: 2 to 3 s each on 4 vCPUs, summing to 55 s.", "Its runs, timed or not, include those on the perfect crystal, and the semilocal search for the defect's structures."]}}